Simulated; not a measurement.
{"formula": "BiCu2F6", "space_group": "C2/m", "property": "magnetic moments under pressure", "method": {"name": "r²SCAN, from cells of slightly less and more volume with the shape and atoms relaxed, at 0 K", "program": "dft", "known_error": "In our tests of r²SCAN on three strongly magnetic metals, the net moment's fall with pressure was within 12% of the measured one in two of them, but three times too small in YFe₂, and in 29 crystals whose d ln m/d ln V was 1 or more, another meta-GGA found no magnetic order in half, and typically differed by a factor of two in the rest."}, "notes": ["The values leave out spin–orbit coupling.", "The remaining notes are on the crystal's structure and ground state.", "Without a U, r²SCAN can turn an insulating oxide or halide with moments into a metal.", "r²SCAN can give a metal moments that are too large, or that the real one lacks, and can choose the wrong order."], "caution": "The crystal's structure or ground state is in some doubt; see the notes after the results.", "structure": {"cell": {"a": 10.885, "b": 4.017, "c": 7.294, "beta": 126.56}, "sites": [["Bi", "2a", 0, 0, 0], ["Cu", "4i", 0.1805, 0, 0.6238], ["F", "4i", 0.0045, 0, 0.6906], ["F", "4i", 0.2648, 0, 0.3468], ["F", "4i", 0.3627, 0, 0.9454]], "relaxed_in": "r²SCAN", "starting_structure": "a calculated one from the Alexandria database"}, "values": {"log_moment_slope_with_log_volume": 0.05, "hydrostatic_bulk_modulus_GPa": 54.3}, "ground_state": {"method": "r²SCAN", "program": "dft", "energy_above_hull_meV_per_atom": 100, "magnetic_order": "ferromagnetic", "kind_of_order_is_decided_in_this_method": false}, "notes_on_the_results": {"notes": ["With 2% less and more volume (steps of 0.02 in ln V), and the shape and atoms relaxed, in the same magnetic order, the pressure changes by +1.14 and −1.03 GPa, which is a bulk modulus of 54.3 GPa. Each 1% of volume changes a by 0.71%, b by 0.30% and c by 0.31%, and the angles too.", "The integral of the spin density's size, which is 0.12 μB per atom, changes by −0.10% when squeezed and by +0.09% when stretched, so d ln m/d ln V is 0.05. The net moment doesn't change.", "The remaining notes are on the crystal's structure and ground state.", "The magnetic order is undecided, since the lowest states are too close to rank with confidence."]}, "run_times": {"this_property": ["r²SCAN relaxation in a fixed cell, 7 runs (9 atoms, 672 k-points, spin-polarised): from 22 s (3 steps) to 44 s (5 steps) on 16 vCPUs, summing to 3.9 min."]}}